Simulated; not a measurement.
{"formula": "LiSi2B", "space_group": "P4_2/nmc", "property": "lattice thermal conductivity", "of": {"temperature_K": 300}, "method": {"name": "the phonons' Boltzmann equation with three-phonon, four-phonon and isotope scattering, and wave-like tunnelling between branches, on forces from r²SCAN", "program": "The DFT code, phono3py 4.13 and FourPhonon 1.3, with our own scripts for the force constants", "known_error": "In our test of r²SCAN near 300 K on 44 crystals that are bonded in three dimensions, it lay typically 13% above single crystals' measured values and 50% above polycrystals', and one in ten was off by a factor of 2."}, "notes": ["The conductivity is a mean over directions, for the perfect lattice as it is at 0 K, whether or not that survives to this temperature.", "The force constants were fitted to the forces in 46 randomly displaced supercells, with Born charges found by perturbation theory with r²SCAN.", "The strongest bonds set the cubic forces' share, which says little of a loosely held atom.", "The carriers' medians are weighted by the heat that each mode carries, and that of the free path needn't be the product of the other two. These medians follow whichever modes still carry the heat, so more scattering can raise them.", "Branches are counted from the lowest at each wavevector.", "The phonons' mesh has 125 wavevectors, and a listed mode's share of the heat is that of all its equivalent wavevectors together. The modes nearest Γ also stand for the longer waves that the mesh misses, so their shares, and those of the lowest frequencies, depend on the mesh.", "Tunnelling between branches is in the conductivity, and is left out of the shares of the heat and of the medians.", "The crystal is taken as perfectly ordered, and any mixing of its elements on one kind of site, as in a solid solution, would usually lower the conductivity, and greatly if their masses differ widely.", "An element's sites are numbered in the order in which the structure lists them.", "Wavevectors q are in the reciprocal axes of the conventional cell.", "The remaining notes are on the crystal's structure and ground state.", "The gap in r²SCAN is typically 20 to 30% too narrow, by our tests."], "values": {"conductivity_W_per_m_K": 14, "conductivity_by_axis_W_per_m_K": {"a": 14, "b": 14, "c": 14}, "isotopically_pure_conductivity_W_per_m_K": 14, "conductivity_in_100_nm_grains_W_per_m_K": 8.4, "frequency_below_which_heat_is_carried_in_100_nm_grains_cm-1": {"50%": 132, "90%": 250}, "percent_of_heat_by_the_lowest_three_branches_in_100_nm_grains": 63, "lattice_thermal_diffusivity_mm2_per_s": 5.8, "isochoric_heat_capacity_MJ_per_m3_K": 2.38, "heat_carriers": {"median_free_path_nm": 56, "median_speed_km_per_s": 5.4, "median_lifetime_ps": 9.1, "percent_of_heat_capacity_that_carries_half_the_heat": 0.8}, "frequency_below_which_heat_is_carried_cm-1": {"50%": 119, "90%": 209}, "percent_of_heat_by_frequency_cm-1": {"0 to 100": 39, "100 to 150": 34, "150 to 200": 17, "200 to 250": 5, "250 to 300": 3, "over 300": 3}, "percent_of_heat_by_branch": {"1": 19, "2": 26, "3": 29, "4": 4, "5": 4, "6": 1, "7 to 96": 17}, "modes_that_carry_the_most_heat": [{"branch": 3, "at": "q = (1/5, 0, 0)", "equivalent_wavevectors": 4, "frequency_cm-1": 97, "speed_km_per_s": 9.2, "lifetime_ps": 19, "percent_of_heat": 8.0}, {"branch": 3, "at": "q = (1/5, 0, 1/5)", "equivalent_wavevectors": 8, "frequency_cm-1": 120, "speed_km_per_s": 9.1, "lifetime_ps": 12, "percent_of_heat": 7.7}, {"branch": 3, "at": "q = (0, 0, 1/5)", "equivalent_wavevectors": 2, "frequency_cm-1": 72, "speed_km_per_s": 9.5, "lifetime_ps": 28, "percent_of_heat": 4.3}, {"branch": 2, "at": "q = (1/5, 0, 1/5)", "equivalent_wavevectors": 8, "frequency_cm-1": 75, "speed_km_per_s": 5.5, "lifetime_ps": 18, "percent_of_heat": 4.2}, {"branch": 2, "at": "q = (1/5, 0, 0)", "equivalent_wavevectors": 4, "frequency_cm-1": 60, "speed_km_per_s": 5.9, "lifetime_ps": 20, "percent_of_heat": 3.4}, {"branch": 2, "at": "q = (1/5, 1/5, 1/5)", "equivalent_wavevectors": 8, "frequency_cm-1": 99, "speed_km_per_s": 5.6, "lifetime_ps": 16, "percent_of_heat": 3.4}, {"branch": 3, "at": "q = (1/5, 1/5, 1/5)", "equivalent_wavevectors": 8, "frequency_cm-1": 144, "speed_km_per_s": 8.0, "lifetime_ps": 7.5, "percent_of_heat": 3.2}, {"branch": 2, "at": "q = (1/5, 1/5, 0)", "equivalent_wavevectors": 4, "frequency_cm-1": 89, "speed_km_per_s": 5.7, "lifetime_ps": 23, "percent_of_heat": 3.0}], "heat_capacity_weighted_anharmonic_linewidth_percent_of_frequency": 0.92, "cubic_forces_at_classical_thermal_displacements_percent_of_harmonic": 16, "four_phonon_percent_of_heat_carrying_phonons_scattering": 5, "tunnelling_percent_of_conductivity": 4}, "structure": {"origin_choice": 2, "cell": {"a": 6.821, "c": 8.825}, "sites": [["Li", "8g", 0.25, 0.5037, 0.077], ["Si", "8g", 0.25, 0.0692, 0.3639], ["Si", "8g", 0.25, 0.5668, 0.6203], ["B", "8f", 0.5083, 0.4917, 0.25]], "relaxed_in": "r²SCAN", "starting_structure": "a calculated one from the Materials Project"}, "ground_state": {"method": "r²SCAN", "program": "dft", "energy_above_hull_meV_per_atom": 5, "magnetic_order": "none"}, "notes_on_the_results": {"notes": ["The conductivity would be 6% higher without four-phonon scattering, and unchanged in the relaxation-time approximation.", "Our own correction for the longest sound waves, which phono3py's mesh samples poorly, gives 18% of the conductivity.", "The grains' walls are taken to scatter every phonon. The conductivity in grains includes 0.60 W/(m K) of tunnelling, which was calculated again with the walls' scattering added to the modes' widths.", "Tunnelling isn't calculated again for the mean values without four-phonon scattering and with one isotope of each element, but is held at 0.60 W/(m K).", "By the fitted force constants, the lowest optical mode at Γ is 175 cm⁻¹, moving the atoms mostly perpendicular to c, with 74% of its kinetic energy on Si (46% on Si1 and 28% on Si2) and 18% on B; and the lowest mode of the waves that double the cell, at Z, is 108 cm⁻¹, moving the atoms mostly perpendicular to c, with 70% of its kinetic energy on Si (37% on Si2 and 33% on Si1), 17% on B and 13% on Li. A mode can be low because its atoms are heavy, so these shares needn't show which atom is held most loosely.", "A separate calculation of its harmonic spectrum, by frozen waves, found no imaginary mode at its own wavevectors."]}, "run_times": {"this_property": ["Drawing of randomly displaced supercells: 3 s on 4 vCPUs (AMD EPYC).", "r²SCAN single point, 50 runs: from 6 s (128 atoms, 4 k-points) to 34 s (160 atoms, 12 k-points) on 16 vCPUs, summing to 12 min.", "r²SCAN DFPT permittivity and Born charges with their ground state (32 atoms, 64 k-points, further k-points of its own for the field's response): 44 s on 16 vCPUs (AMD EPYC).", "phono3py and FourPhonon, phonon Boltzmann transport with three-phonon scattering and randomly sampled four-phonon processes, after a fit of force constants to given forces (32 atoms, 125 three-phonon q-points): 2.8 min on 16 vCPUs (AMD EPYC).", "Together these used 4.1 vCPU-hours."]}}